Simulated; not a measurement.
{"formula": "Bi2Se3", "space_group": "R-3m", "property": "a dopant's or impurity's charge states, levels and formation energy", "of": {"defect": "Te on Se's site", "site": ["Se", "6c", 0, 0, 0.2143]}, "series": ["Guests on Se's site in Bi2Se3 (R-3m)", "Te on Se's site in different crystals"], "results": {"r²SCAN+rVV10": {"method": {"name": "r²SCAN+rVV10 supercell at one k-point, searched from several starting structures in PBEsol, corrected for its size, and set against HSE06's band edges, with the energies of the states that are stable or nearly so from a larger supercell of 95 atoms at four k-points", "program": "VASP 6.6.1 for the supercells and the alignment of the band edges, and our DFT code for the host's permittivities, gap in HSE06 and competing phases, with our own scripts for the search, the relaxations and the size correction", "known_error": "As it's run here, against 16 measured levels of s and p elements on a site (12 in Si or Ge), this method was 0.09 eV off on average, or 7% of the gap (34% at worst), where guessing mid-gap is 31% off. That passed our mark. It gave no value for 2 more. For impurities of all sorts it missed our pass mark in Ge, since it lacked over a fifth of the levels and it often mistook the change from one guest to another: 29 levels were 24% of the gap off on average, and mostly too high. The tests of the method as it's run here weren't blind: the calculation, and our rules for which values count, were refined after results on those cases had been seen, though nothing was fitted to them. Formation energies were checked only for 8 interstitial 3d metals in Si, and were 0.43 eV (16%) from measured ones on average, and mostly too low.", "formation_energies": "They are VASP's, all lowered by 0.01 eV, which is our DFT code's difference from it on single points at a charge of 0, each with its own elements. That is because VASP's PAW files here are lighter."}, "values": {"host_band_gap_in_HSE06_eV": 0.81, "stable_charges": [0], "transition_levels": [], "formation_energy_with_fermi_level_at_valence_band_top_eV": {"0": 0.06}, "formation_energy_with_fermi_level_in_mid_gap_eV": 0.06, "growth_for_these_energies": {"favours_the_defect": "most", "chemical_potentials_from_elements_at_0_K_eV": {"Te": -0.49, "Se": -0.73}, "in_equilibrium_with": ["solid Bi₂Te₂Se from the Materials Project"]}}, "bader_charges": {"method": "Bader's partition of r²SCAN+rVV10's density in our DFT code, on VASP's structures and spins, in units of e. They are usually much smaller than formal charges.", "by_the_cell's_charge": {"0": {"guest": -0.38, "atom_that_it_replaces": -0.66, "nearest_neighbours": [{"element": "Bi", "count": 3, "mean_charge": 1.03, "in_the_perfect_crystal": 1.11}, {"element": "Se", "count": 3, "mean_charge": -0.67, "in_the_perfect_crystal": -0.66}]}}}, "second_code": {"method": "Our DFT code repeated the stable states in r²SCAN+rVV10 as single points on VASP's structures and spins, with its own PAW files and its own energies of the elements. It then searched each for a lower electronic state, with the spin free and the atoms held. The structures, the band edges, any change in a larger supercell and any hydrogen-like estimate are taken from the first calculation, so those aren't checked.", "formation_energy_from_the_elements_in_mid_gap": {"VASP_eV": 0.3, "dft_eV": 0.29, "difference_as_percent": -3.0}, "search_by_charge": {"0": "It found no state more than 0.05 eV lower."}}}, "HSE06": {"method": {"name": "HSE06 supercell at one k-point, with the atoms relaxed from where r²SCAN+rVV10 left them after a search in PBEsol, and corrected for its size, with r²SCAN+rVV10's changes of energy in a larger supercell of 95 atoms at four k-points", "program": "Our DFT code, after the semilocal runs in VASP 6.6.1, with our own scripts for the search, the relaxations and the size correction", "known_error": "As it's run here, against 18 measured levels of s and p elements on a site (13 in Si or Ge), this method was 0.08 eV off on average, or 9% of the gap (36% at worst), and mostly too high, where guessing mid-gap is 32% off. That passed our mark. For impurities of all sorts it missed our pass mark in Ge, since it lacked over a fifth of the levels and it often mistook the change from one guest to another: 30 levels were 24% of the gap off on average, and mostly too high. The tests of the method as it's run here weren't blind: the calculation, and our rules for which values count, were refined after results on those cases had been seen, though nothing was fitted to them."}, "values": {"host_band_gap_eV": 0.84, "stable_charges": [0], "transition_levels": []}}, "DD-RSH-CAM": {"method": {"name": "DD-RSH-CAM supercell at one k-point, with the atoms relaxed from where r²SCAN+rVV10 left them after a search in PBEsol, and corrected for its size, with r²SCAN+rVV10's changes of energy in a larger supercell of 95 atoms at four k-points", "program": "Our DFT code, after the semilocal runs in VASP 6.6.1, with our own scripts for the search, the relaxations and the size correction", "known_error": "As it's run here, against 16 measured levels of s and p elements on a site (13 in Si or Ge), this method was 0.10 eV off on average, or 10% of the gap (42% at worst), and mostly too high, where guessing mid-gap is 31% off. That passed our mark. It gave no value for 2 more. For impurities of all sorts it missed our pass mark in Ge, since it lacked over a fifth of the levels and it often mistook the change from one guest to another: 30 levels were 23% of the gap off on average, and mostly too high. The tests of the method as it's run here weren't blind: the calculation, and our rules for which values count, were refined after results on those cases had been seen, though nothing was fitted to them."}, "values": {"host_band_gap_eV": 0.75, "stable_charges": [0], "transition_levels": []}}}, "formation_energy_from_the_elements_in_mid_gap": {"about": "The guest comes from its element at 0 K, and any atom that it replaces returns to its own, so no compound limits their chemical potentials. The Fermi level is in the middle of HSE06's gap, and each method has its own lowest charge there. The elements have r²SCAN's structures and magnetic orders in each method, but for weak moments and moves worth under 0.05 eV, and any change that r²SCAN found in a larger supercell is added in each. Unless it's noted otherwise, the r²SCAN and rev-vdW-DF2 values are VASP's, shifted by our DFT code's difference from it on single points in r²SCAN. The HSE06 value comes from the same code and supercells as its levels, with no dispersion forces. The rev-vdW-DF2 value comes from single points in VASP on r²SCAN's structures and spins, at each charge within 0.5 eV of the lowest in r²SCAN. HSE06's and rev-vdW-DF2's formation energies haven't been checked against measurements.", "r²SCAN+rVV10": {"program": "VASP, shifted towards our DFT code", "charge": 0, "energy_eV": 0.29}, "HSE06": {"program": "our DFT code", "charge": 0, "energy_eV": 0.26, "by_charge_with_fermi_level_at_valence_band_top_eV": {"0": 0.26}}, "rev-vdW-DF2": {"program": "VASP, shifted towards our DFT code", "charge": 0, "energy_eV": 0.28}, "agreement": {"on_the_sign": "they agree", "spread_eV": 0.03, "spread_as_percent_of_the_mean_size": 11}}, "explaining_quantities": {"about": "These are for the first supercell, and the charges that came out stable, except those whose energy is only an estimate. Each functional relaxes from the last one's structure, and stops once it's predicted to gain under 8 meV more (16 in r²SCAN, after its first step), so distances may be a few hundredths of an Å off its own minimum, or still the last one's. One k-point can split bonds that should be equal, by as much as 6% for a soft centre in a narrow gap, and so a splitting of that size doesn't show a real distortion. A guest's move off its site may be false too. Orbitals are Kohn–Sham ones at the supercell's one k-point, which misses the band edges, and count from that functional's own valence-band top with no correction for the cell's charge, so they aren't transition levels. The nearest atoms needn't all be bonded.", "host_band_edges_on_r²SCAN+rVV10's_structure_with_the_mean_potentials_aligned": {"r²SCAN+rVV10": {"valence_band_top_eV": 0.0, "conduction_band_bottom_eV": 0.59}, "HSE06": {"valence_band_top_eV": -0.17, "conduction_band_bottom_eV": 0.64}}, "host_static_permittivity_in_r²SCAN_principal_values": [14.5, 81.7, 81.7], "r²SCAN+rVV10": {"moments_and_shares": "within VASP's atomic spheres", "nearest_atoms_of_the_replaced_atom_Å": {"Bi": [2.84, 2.85, 2.86]}, "by_charge": {"0": {"no_atom_moved_in_this_functional": true, "nearest_atoms_Å": {"Bi": [3.02, 3.02, 3.04], "Se": [3.5, 3.54, 3.55]}, "guest_off_its_site_Å": 0.25, "largest_move_of_a_host_atom_Å": 0.05, "the_cell's_moment_μB": 0, "highest_filled_orbital": {"eV": -0.28, "percent_on_the_guest": 8}, "lowest_empty_orbital": {"eV": 1.13, "percent_on_the_guest": 1}}}}, "HSE06": {"moments_and_shares": "Hirshfeld's and Voronoi's, in our DFT code", "nearest_atoms_of_the_replaced_atom_Å": {"Bi": [2.84, 2.84, 2.85]}, "by_charge": {"0": {"no_atom_moved_in_this_functional": true, "nearest_atoms_Å": {"Bi": [3.01, 3.01, 3.03], "Se": [3.55, 3.58, 3.59]}, "guest_off_its_site_Å": 0.25, "largest_move_of_a_host_atom_Å": 0.05, "the_cell's_moment_μB": 0, "highest_filled_orbital": {"eV": -0.26, "percent_on_the_guest": 10}, "lowest_empty_orbital": {"eV": 1.41, "percent_on_the_guest": 1}}}}, "DD-RSH-CAM": {"moments_and_shares": "Hirshfeld's and Voronoi's, in our DFT code", "nearest_atoms_of_the_replaced_atom_Å": {"Bi": [2.84, 2.84, 2.85]}, "by_charge": {"0": {"no_atom_moved_in_this_functional": true, "nearest_atoms_Å": {"Bi": [3.01, 3.01, 3.03], "Se": [3.52, 3.55, 3.56]}, "guest_off_its_site_Å": 0.25, "largest_move_of_a_host_atom_Å": 0.05, "the_cell's_moment_μB": 0, "highest_filled_orbital": {"eV": -0.29, "percent_on_the_guest": 9}, "lowest_empty_orbital": {"eV": 1.32, "percent_on_the_guest": 2}}}}}, "structure": {"host": {"relaxed_in": "r²SCAN+rVV10", "relaxed_by": "our DFT code", "cell": {"a": 4.145, "c": 29.28}, "sites": [["Bi", "6c", 0, 0, 0.3994], ["Se", "3a", 0, 0, 0], ["Se", "6c", 0, 0, 0.2143]], "starting_structure": "a measured one from the Crystallography Open Database"}, "defect_in_r²SCAN+rVV10": {"supercell_vectors_Å": [[-10.362, 3.589, 0.0], [-4.145, -4.786, -9.76], [-6.217, -5.982, 9.76]], "the_16_nearest_atoms_from_the_guest_by_charge_Å": {"0": [["Bi", -2.1, -1.2, 1.8], ["Bi", 2.11, -1.2, 1.8], ["Bi", 0.0, 2.45, 1.8], ["Se", 0.01, -2.37, -2.57], ["Se", -2.09, 1.23, -2.57], ["Se", 2.1, 1.24, -2.57], ["Se", 2.08, -3.6, 0.25], ["Se", -4.16, 0.0, 0.25], ["Se", -2.09, -3.6, 0.26], ["Se", -2.08, 3.61, 0.25], ["Se", 4.17, 0.0, 0.25], ["Se", 2.07, 3.62, 0.26], ["Se", 0.02, -2.36, 3.72], ["Se", -2.06, 1.21, 3.72], ["Se", 2.08, 1.22, 3.71], ["Bi", 2.08, -1.18, -4.12]]}}}, "notes": {"on all the methods": ["Charges from +2 to −2 were calculated, in a supercell of 50 atoms whose images lie 11.0 Å apart. There, at one mean-value k-point, away from Γ, VASP relaxed 48 defect structures with PBEsol, and then, with r²SCAN+rVV10, the best at each charge that the defect held. A relaxation stops, often at its first step in the second functional, once it is predicted to gain under 4 meV more in the first or 8 meV in the second (16 after its first step), and that gain is counted. One that runs out of steps may have up to 50 meV left. The size correction (after Kumagai and Oba) uses a static permittivity of 15 to 82 by axis. Of the structures in PBEsol, 4 began from random distortions on the reported site, at a charge of 0. Where PBEsol left other forms near the best there, the lowest few were relaxed in r²SCAN+rVV10 too. Last, one in PBEsol began from the best structure of a nearby charge. That stage found no clearly lower state that is counted. Each of two sites of Se had its own search through the charges. The numbers here are for the site Se2, on which the defect costs least in r²SCAN+rVV10, to within 0.1 eV, in mid-gap.", "The levels on the other site are only for information, and are from r²SCAN+rVV10's energies in the first supercell, counted from HSE06's valence-band top. On Se1 it costs 0.28 eV more in mid-gap, and has no level in the gap.", "An electron that might trap itself beside it wasn't sought.", "Only the nearest neighbours are listed, so longer bonds may be left out.", "An element's sites are numbered in the order in which the structure lists them.", "Every value leaves out spin–orbit coupling, which in r²SCAN+rVV10 narrows the host's gap by 0.55 eV (91%).", "The host was relaxed with its symmetry kept. On a coarser k-mesh that both codes took, VASP's gap with the supercell's PAW files differs from our DFT code's in HSE06 by +0.001 eV (+0.1%), and in DD-RSH-CAM by +0.022 eV (+3.0%).", "DD-RSH-CAM's share of exact exchange comes from the electronic permittivity in r²SCAN, and wasn't made self-consistent. Fitted to the screening in the random-phase approximation on r²SCAN's bands, its inverse range is 1.19 Å⁻¹.", "Spin–orbit coupling closes the host's gap in r²SCAN, or nearly does, and may invert its bands, so that gap's change may understate how far the edges move.", "The search can still miss a lower structure. In 91 settled defects of a random sample, twelve further random starting structures at each charge that they held lowered the least energy at some Fermi level by over 0.1 eV in 11, in r²SCAN's first supercell. The median of those falls was 0.4 eV (17% of the gap), and the largest 1.9 eV. Counting unstable charges too, 27 of 424 states fell by over 0.1 eV. This record's values include no such further random structures.", "To scale any error here, 0.1 eV is 12% of this crystal's gap in HSE06. The tests and other runs of ours that the methods' notes cite mostly used earlier builds of the programs."], "on r²SCAN+rVV10": ["Aligned by the mean electrostatic potential, HSE06's valence-band top lies 0.17 eV below r²SCAN+rVV10's, and its conduction-band bottom 0.05 eV above r²SCAN+rVV10's, whose gap is 0.59 eV with the supercell's settings. Unless it is said below, a deep level stays put while those edges move, so its depth changes by that edge's shift.", "With r²SCAN+rVV10, VASP also relaxed the states that are stable or nearly so in a larger supercell, of 95 atoms whose images lie 14.3 Å apart, and corrected them likewise. That changed their energies by −0.03 eV at 0. In that cell they and the perfect crystal were last relaxed with four k-points in place of one, which by itself changed their energies by up to 0.04 eV. The results include those changes, while the structures are the first cell's. Any other charge takes the change of the nearest one that was repeated. Counting from the valence-band top, the first cell alone gave no level in the gap.", "The defect is neutral at every Fermi level, with no level in the gap. No positive state was found to be stable in the gap (though the crossing (+2/0) lies only 0.28 eV inside the valence band).", "At a charge of 0, it has 3 Bi at 3.03 Å and 3 Se at 3.50 to 3.55 Å, where Se had 3 Bi at 2.85 Å and 3 Se at 3.67 Å.", "At a charge of +2 it or the atoms near it can rearrange, but the best such structure that was found misses being stable by 0.57 eV where it comes nearest: it has 1 Se at 2.61 Å and 2 Bi at 3.07 to 3.12 Å, where Se had 3 Bi at 2.85 Å (of which 1 Bi is now 3.78 Å away), and lies 0.7 Å off the site, and one Se atom has moved 0.9 Å towards the defect's site.", "The chemical potentials rest on energies at 0 K in r²SCAN+rVV10, by our DFT code, of the elements, the host and any competing phases, each relaxed within its symmetry and searched for lower magnetic states in small cells. Those phases were picked from lists of known and predicted crystals by earlier calculations and learned potentials' estimates, so one may have been missed. Unmeasured cells that seem to be only the host with a little of the guest weren't counted.", "The formation energy depends only on the difference between the two chemical potentials, and other pairs may give the same."], "on HSE06": ["Our DFT code then relaxed the perfect cell and two of the defect's structures in HSE06, on the same lattice but without dispersion forces. The perfect cell's atoms moved by up to 0.03 Å, which gained 0.04 eV, and the defect's structures were given the same moves beforehand. The valence-band top and the gap of 0.84 eV are HSE06's by our DFT code for the crystal's own cell, whose atoms were relaxed likewise, but on a k-mesh and with its symmetry kept. That widened the gap by 0.03 eV.", "At each structure's end our DFT code searched for a lower electronic state, with the net spin free. The atoms were held in that search, so it can miss a state that is lower only once they have moved. For the states that count it found none more than 0.03 eV lower.", "With r²SCAN+rVV10, VASP also relaxed the states that are stable or nearly so in a larger supercell, of 95 atoms whose images lie 14.3 Å apart, and corrected them likewise. That changed their energies by −0.03 eV at 0. In that cell they and the perfect crystal were last relaxed with four k-points in place of one, which by itself changed their energies by up to 0.04 eV. HSE06 wasn't run in that cell, and its energies at those charges are given the same changes. Any other charge takes the change of the nearest one that was repeated.", "The defect is neutral at every Fermi level, with no level found in the gap. No positive state was found to be stable in the gap (though the crossing (+2/0) lies only 0.11 eV inside the valence band). No negative state was found to be stable in the gap.", "Counting from the valence-band top, the study from r²SCAN+rVV10's energies, in HSE06's gap of 0.81 eV on r²SCAN's structure, has no level in the gap.", "At a charge of 0, it has 3 Bi at 3.01 Å and 3 Se at 3.55 to 3.59 Å, where Se had 3 Bi at 2.84 Å and 3 Se at 3.72 Å.", "At a charge of +2 it can rearrange, but the best such structure that was found misses being stable by 0.23 eV where it comes nearest: it has 1 Se at 2.56 Å and 2 Bi at 3.06 to 3.11 Å, where Se had 3 Bi at 2.84 Å (of which 1 Bi is now 3.83 Å away), and lies 0.8 Å off the site, and one Se atom has moved 1.0 Å towards the defect's site.", "The defect's own relaxation in HSE06 gained 0.03 eV at +2 and 0.00 eV at 0."], "on DD-RSH-CAM": ["Our DFT code then relaxed the perfect cell and two of the defect's structures in DD-RSH-CAM, on the same lattice but without dispersion forces. The perfect cell's atoms moved by up to 0.01 Å, which gained 0.01 eV, and the defect's structures were given the same moves beforehand. The valence-band top and the gap of 0.75 eV are DD-RSH-CAM's by our DFT code for the crystal's own cell, whose atoms were relaxed likewise, but on a k-mesh and with its symmetry kept. That widened the gap by 0.02 eV. DD-RSH-CAM's share of exact exchange falls from 100% at short range to 6% at long range, which is the inverse of the crystal's electronic permittivity, and is half way between at 0.4 Å.", "At each structure's end our DFT code searched for a lower electronic state, with the net spin free. The atoms were held in that search, so it can miss a state that is lower only once they have moved. For the states that count it found none more than 0.03 eV lower.", "With r²SCAN+rVV10, VASP also relaxed the states that are stable or nearly so in a larger supercell, of 95 atoms whose images lie 14.3 Å apart, and corrected them likewise. That changed their energies by −0.03 eV at 0. In that cell they and the perfect crystal were last relaxed with four k-points in place of one, which by itself changed their energies by up to 0.04 eV. DD-RSH-CAM wasn't run in that cell, and its energies at those charges are given the same changes. Any other charge takes the change of the nearest one that was repeated.", "The defect is neutral at every Fermi level, with no level found in the gap. No positive state was found to be stable in the gap (though the crossing (+2/0) lies only 0.21 eV inside the valence band). No negative state was found to be stable in the gap.", "Counting from the valence-band top, the study from r²SCAN+rVV10's energies, in HSE06's gap of 0.8 eV, has no level in the gap.", "At a charge of 0, it has 3 Bi at 3.02 Å and 3 Se at 3.52 to 3.56 Å, where Se had 3 Bi at 2.85 Å and 3 Se at 3.69 Å.", "At a charge of +2 it can rearrange, but the best such structure that was found misses being stable by 0.42 eV where it comes nearest: it has 1 Se at 2.57 Å and 2 Bi at 3.09 to 3.13 Å, where Se had 3 Bi at 2.85 Å (of which 1 Bi is now 3.83 Å away), and lies 0.8 Å off the site, and one Se atom has moved 1.0 Å towards the defect's site.", "The defect's own relaxation in DD-RSH-CAM gained 0.02 eV at +2 and 0.00 eV at 0."]}, "run_times": ["HSE06 single point, with a search for lower states, in our DFT code (50 atoms): 181 s on 8 vCPUs (AMD EPYC).", "HSE06 relaxation, with a search for lower states, in our DFT code, 3 runs (50 atoms): 203 to 381 s each on 8 vCPUs (AMD EPYC, Intel Xeon).", "HSE06 band edges of the host in our DFT code (5 atoms): 5 s on 16 vCPUs (AMD EPYC).", "HSE06 relaxation of the host's own cell in our DFT code (5 atoms): 45 s on 8 vCPUs (Intel Xeon).", "HSE06 band edges of the host in our DFT code (5 atoms): 14 s on 8 vCPUs (AMD EPYC).", "DD-RSH-CAM single point, with a search for lower states, in our DFT code (50 atoms): 342 s on 8 vCPUs (AMD EPYC).", "DD-RSH-CAM relaxation, with a search for lower states, in our DFT code, 3 runs (50 atoms): 187 to 794 s each on 8 vCPUs (AMD EPYC, Intel Xeon).", "DD-RSH-CAM band edges of the host in our DFT code, 2 runs (5 atoms): 8 to 17 s each on 16 vCPUs (AMD EPYC, Intel Xeon).", "DD-RSH-CAM relaxation of the host's own cell in our DFT code (5 atoms): 32 s on 8 vCPUs (AMD EPYC).", "HSE06 single point of a reference in our DFT code, 2 runs (3 atoms): 17 to 22 s each on 8 vCPUs (AMD EPYC).", "r²SCAN+rVV10 single point, with a search for lower states, in our DFT code, 2 runs (50 atoms): 154 to 172 s each on 8 vCPUs (Intel Xeon).", "r²SCAN+rVV10 single point of a reference in our DFT code, 2 runs (3 atoms): 3 to 18 s each on 8 vCPUs (AMD EPYC, Intel Xeon)."]}